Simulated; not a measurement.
{"fragment": "Nb(CH3O)5", "formula": "NbC5H15O5", "face": "NbSi₂(10-12)", "about": "Part of a network of reactions for the thermal atomic layer deposition of NbSi2 on itself. The slab was cut from the crystal at rev-vdW-DF2's lattice (a = 4.810, c = 6.607 Å), and is 7.6 Å thick, with its lowest 52% of atoms held and Si outermost. In rev-vdW-DF2 it had the lowest surface energy, by only 1 to 3%, of 24 endings of 6 low-index faces that aren't polar, each in its smallest cell, at chemical potentials midway between those of the film's equilibria with its two neighbouring solids. In rev-vdW-DF2's tests of this slab with Cl, CO and an adatom, a finer k-mesh than the energies' moved an energy of adsorption by up to 0.006 eV (0.5%), a wider cell (where the site was the same) by 0.01 eV (1.0%), and more held layers by 0.03 eV (2.5%), where the percentages are of those energies' mean size.", "method": "Plane-wave PAW DFT. rev-vdW-DF2 made the structures and vibrations, from starts that learned potentials proposed, and r²SCAN+rVV10, optB88-vdW and RPBE are single points on those structures. optB88-vdW is close kin to rev-vdW-DF2, so their agreement shows little, and RPBE has no dispersion, so it binds large fragments too weakly. A star marks what is adsorbed. Each fragment is alone in its cell on a clean face, where a film that grows is crowded and rough. Energies are electronic, with no zero-point energy unless they say so. The slab is Nb36Si80, with its lowest 60 atoms held, in a cell of 2.05 nm² by 25 Å, with a dipole correction. Its k-mesh is 2×2 shifted for structures and 2×2 shifted for energies, which are extrapolated from a Gaussian smearing of 0.2 eV. Each energy had a search for lower electronic states. rev-vdW-DF2's also tested for a magnet, and the other methods have spin only where it found one. Free molecules and solids were relaxed in rev-vdW-DF2 too, in cells and meshes of their own, and each method has one cutoff for them and the slab. Atoms count as bonded within 1.22 times the sum of their covalent radii plus 0.1 Å, and hollows of different stacking aren't told apart. Wavenumbers are with the slab held still, so by the reduced mass the stretch of a bond to one of its atoms is too low, by up to about half where that atom is much the lighter.", "search": "The learned potential PET-MAD relaxed 112 starts, which were made by bringing the free molecule down onto the face, and as that could put its centre on the slab, 72 more that were docked. It then tried 96 changes to the lowest. Another learned potential relaxed 144 more starts. DFT relaxed 4 of the proposed structures.", "known_errors": ["Against 9 binding energies of H, O and small molecules on Ru, Rh and Ir, derived from measurements, the mean absolute error was 0.33 eV (29% of the mean size) in rev-vdW-DF2, 0.49 (43%) in r²SCAN+rVV10, 0.33 (29%) in optB88-vdW and 0.29 (25%) in RPBE. In rev-vdW-DF2, all of them were too strong. RPBE's error is mostly that of NH₃ and two alkanes, which it binds too weakly or not at all. In rev-vdW-DF2, 7 differences between them of over 0.2 eV (0.61 on average) were 25% off, and 100% had the right sign. So rev-vdW-DF2 missed our pass mark (0.2 eV and 25%, with differences under 50% off and 85% right in sign). Trends between faces are barely tested. No measured case had a halogen, a precursor or a large ligand, or was on Mo or a compound.", "In all 26 whole reactions that were checked against tabulated enthalpies (of metal halides, carbonyls and RuO₄), all four methods put the way from the gaseous precursor to the film too far uphill, by a mean 1.6 to 1.9 eV a molecule (47% to 57% of the mean size). Their spread doesn't show this error, and how it's shared among the steps is unknown.", "A random 75 early fragments were searched again, about three times as hard and from another seed. In rev-vdW-DF2 that found a state over 0.1 eV lower (3% of a mean formation energy) in 6 of them, by at most 0.8 eV. The larger ones among them had had about 50 to 65 starts on PET-MAD, where later ones have 112."], "adsorption_energy_eV": {"reaction": "Nb(CH3O)5(g) → Nb(CH3O)5*", "rev-vdW-DF2": -2.5, "r²SCAN+rVV10": -2.87, "optB88-vdW": -2.5, "RPBE": -0.08, "range": "2.79 eV, 140% of their mean size (0.37 eV without RPBE)", "signs": "agree"}, "formation_energy_eV": {"reaction": "Nb(solid) + 5 CH4(g) + 5 H2O(g) → Nb(CH3O)5* + 7.5 H2(g)", "rev-vdW-DF2": 0.02, "r²SCAN+rVV10": 0.08, "optB88-vdW": -0.47, "RPBE": 3.69, "range": "4.16 eV, 391% of their mean size (0.55 eV without RPBE)", "signs": "differ"}, "desorption": {"about": "Whole, by detailed balance with an ideal gas, assuming that every collision sticks with no barrier, on 15 sites a nm². It may react sooner. The adsorbate's atoms vibrate harmonically on a rigid slab, with imaginary modes and those under 50 cm⁻¹ raised to that, which understates the entropy of what is loosely bound.", "°C": [200, 300, 400], "rev-vdW-DF2_zero_point_change_on_adsorbing_eV": 0.08, "free_energy_of_adsorption_at_10_Pa_eV": {"rev-vdW-DF2": [-0.64, -0.26, 0.11], "r²SCAN+rVV10": [-1.01, -0.63, -0.26], "optB88-vdW": [-0.63, -0.25, 0.12]}, "log10_rate_constant_per_s": {"rev-vdW-DF2": [-3.1, 1.4, 4.5], "r²SCAN+rVV10": [-7.0, -1.9, 1.7], "optB88-vdW": [-3.0, 1.4, 4.5], "range": [4.0, 3.3, 2.8]}, "unbound_at_this_structure_or_too_weakly_bound_for_a_rate_in": ["RPBE"]}, "in_rev-vdW-DF2": {"bonded": "Nb to 2 Nb and 5 Si; O to 1 Si (×2); O to 1 Nb; O to 1 Nb and 1 Si", "bonds_to_the_slab_Å": {"Nb1–Si(s)": [2.75, 2.83, 2.86, 2.92, 3.18], "Nb1–Nb(s)": [3.09, 3.52], "O6–Si(s)": [1.74], "O11–Nb(s)": [2.19], "O21–Si(s)": [1.75], "O26–Si(s)": [1.8], "O26–Nb(s)": [2.41]}, "own_bonds_Å": {"Nb1–O6": 2.29, "C2–O6": 1.44, "Nb1–O11": 2.12, "C7–O11": 1.43, "Nb1–O16": 1.96, "C12–O16": 1.4, "Nb1–O21": 2.42, "C17–O21": 1.45, "Nb1–O26": 2.27, "C22–O26": 1.46}, "bader_charge_e": -1.7, "bader_charges_e": {"Nb1": 1.84, "C2": 0.45, "O6": -1.33, "C7": 0.48, "O11": -1.14, "C12": 0.54, "O16": -1.1, "C17": 0.43, "O21": -1.33, "C22": 0.42, "O26": -1.33}, "work_function_eV": {"clean": 4.98, "with_it": 4.01}, "d_band_centre_of_the_bonded_atoms_when_clean_eV": 0.64, "largest_move_of_a_slab_atom_Å": 0.46, "wavenumbers_cm-1": "76 81 84 92 100 106 111 121 135 146 161 167 179 182 186 187 200 202 226 227 241 261 266 279 289 310 332 362 402 406 456 482 497 926 949 982 993 1074 1119 1120 1127 1130 1131 1132 1136 1137 1139 1141 1394 1400 1402 1404 1418 1422 1423 1424 1425 1428 1432 1438 1441 1447 1451 2879 2910 2912 2916 2932 2939 2945 2977 2991 2994 3006 3033 3034 3055 3057", "poses_and_their_eV_above_it_on_the_structures_mesh": [["Nb to 2 Nb and 5 Si; O to 1 Si (×2); O to 1 Nb; O to 1 Nb and 1 Si", 0.0], ["Nb to 2 Nb and 5 Si; O to 1 Nb and 1 Si; O to 1 Si (×2); O to 1 Nb", 0.09], ["Nb to 2 Nb and 2 Si; O to 1 Si (×3); O to 1 Nb", 0.38], ["Nb to 2 Nb and 2 Si; O to 1 Nb (×2); O to 1 Si (×2)", 0.43]], "structure_Å": "Nb1 0.00 0.00 1.20; C2 0.76 -3.01 2.40; H3 0.36 -4.03 2.53; H4 1.73 -3.06 1.88; H5 0.86 -2.52 3.38; O6 -0.19 -2.24 1.63; C7 -2.65 -1.03 2.64; H8 -3.68 -0.68 2.76; H9 -2.06 -0.81 3.55; H10 -2.66 -2.12 2.47; O11 -2.07 -0.34 1.54; C12 0.65 0.75 4.24; H13 1.12 0.05 4.96; H14 1.41 1.48 3.91; H15 -0.15 1.29 4.78; O16 0.10 0.03 3.17; C17 3.16 -0.15 2.37; H18 4.07 0.41 2.65; H19 2.65 -0.50 3.28; H20 3.44 -1.01 1.75; O21 2.26 0.72 1.65; C22 -0.90 2.99 2.36; H23 0.04 3.20 2.89; H24 -1.59 2.41 2.99; H25 -1.37 3.92 2.03; O26 -0.57 2.20 1.18; Si(s) -0.04 0.27 -1.53; Nb(s) 0.72 2.83 -0.76; Nb(s) -2.42 -0.68 -0.60; Si(s) 1.75 -1.28 -0.65; Si(s) 2.65 1.34 0.06; Si(s) -0.66 -2.57 -0.01; Si(s) -1.71 1.80 -0.17"}, "run_times": ["a search for a fragment's poses with the learned potential PET-MAD (142 atoms): 3,906 s on 16 vCPUs (Intel Xeon).", "relaxations with a learned potential, and not DFT (142 atoms): 48 s on one shared H100.", "rev-vdW-DF2 relaxation of a slab, 5 runs (116 to 142 atoms): 73 to 1,121 s each on 16 vCPUs (AMD EPYC, Intel Xeon).", "rev-vdW-DF2 single point on a slab, with a search for lower electronic states, 3 runs (116 to 142 atoms): 48 to 361 s each on 16 vCPUs (AMD EPYC).", "r²SCAN+rVV10 single point on a slab, with a search for lower electronic states, 2 runs (116 to 142 atoms): 149 to 156 s each on 16 vCPUs (AMD EPYC).", "optB88-vdW single point on a slab, with a search for lower electronic states, 2 runs (116 to 142 atoms): 52 to 54 s each on 16 vCPUs (AMD EPYC).", "RPBE single point on a slab, with a search for lower electronic states, 2 runs (116 to 142 atoms): 42 to 68 s each on 16 vCPUs (AMD EPYC, Intel Xeon).", "rev-vdW-DF2 force constants of an adsorbate by finite differences in the DFT code, 5 runs (142 atoms): 777 to 1,494 s each on 16 vCPUs (AMD EPYC, Intel Xeon)."]}